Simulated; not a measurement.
{"material": "AlN with Sc on 27.1% of the cation sites, as a (0001) film at +1% biaxial strain", "wanted": "its permittivity, stiffness and piezoelectric constants", "series": ["AlN with n Sc on cation sites, in a cell of 48 formula units, as a film at +1% strain: the number n changes", "AlN with 13 Sc on cation sites, in a cell of 48 formula units, as a film: the strain changes"], "method": "Plane-wave PAW DFT in our DFT code, at 0 K, in a neutral periodic cell of 48 formula units, Al35Sc13N48, with a smooth cutoff centred at 570 eV (510 in HSE06). Structures were searched with the learned potential PET-MAD, and relaxed on the forces of r²SCAN+rVV10. The cations are in one fixed quasi-random arrangement. The film is a bulk cell with no surfaces, whose plane is held at this strain from the same composition's stress-free wurtzite phase (positive is tensile). Its height is free. Values in r²SCAN, PBEsol and LDA are each relaxed again in that functional, on its own lattice. Gaps are between the last filled and the first empty level on four k-points that include Γ, after a search for lower electronic states, and HSE06's are on the r²SCAN+rVV10 structures. Optical permittivities and Born charges are by perturbation theory, on k-points that our DFT code refines. The ions' harmonic response, the stiffness and the Berry phases are by finite differences on the k-point (¼, ¼, ¼).", "definitions": "Permittivities are relative and at fixed strain, stiffnesses are at fixed field, and piezoelectric constants are the proper ones. All are those of one domain, with no part from moving walls, hopping defects or a change of phase. Axis 3 is c, from a cation to the anion that it bonds along c, and the tensors are averaged about it. d33f = e33/C33 and e31f = e31 − e33·C13/C33 are a clamped film's, kt² = e33²/(e33² + ε₀·ε33·C33), and the sound speed is the longitudinal one at open circuit. Stiffnesses are the slopes of the stress in the strained state, and C13 is that of σ3. The effective polar frequency is that at which one vibration with all the Born charges' strength would give the ions' part of the permittivity. The shifts are means along axis 3, for a field or a strain along it, and linearity is tested only there. Coordinations are Hoppe's effective ones.", "known_errors": ["Mean errors of r²SCAN+rVV10 against measurements at room temperature, with marks that were set beforehand: undoped wurtzites' stiffness, 5% on 15 values (mark 10%); undoped wurtzites' piezoelectric constants, 17% on 6 values (mark 20%); undoped wurtzites' static permittivity, 8% on 5 values (mark 15%); AlScN's stiffness, 5% on 14 values (mark 10%) and 8% on 6 changes with doping (mark 50%); AlScN's piezoelectric constants e, 10% on 11 values (mark 20%) and 22% on 2 changes with doping (mark 50%); AlScN's piezoelectric constants d, 13% on 7 values (mark 30%); d33 in wurtzite alloys other than AlScN, 57% on 4 values (mark 30%), which misses; their gain in d33, 37% on 6 changes with doping (mark 50%); AlN alloys' coupling, 36% on 7 values (mark 30%) and 65% on 2 changes with doping (mark 50%), which misses; AlN alloys' sound speed, 6% on 5 values (mark 7%) and 20% on 3 changes with doping (mark 50%); AlN alloys' static permittivity, 19% on 8 values (mark 20%); wurtzites' optical permittivity, 12% on 11 values (mark 10%) and 37% on 5 changes with doping (mark 50%), which misses.", "For AlN and its alloys alone, the sizes were off by these amounts: static permittivity −35 to +15% (9 values); constants e −13 to +24% (14 values); constants d −22 to +28% (9 values); coupling −4 to +94% (7 values); stiffness −16 to +14% (19 values); optical permittivity −6 to −3% (3 values).", "Most alloys' measured values are films' or resonators', and laboratories differ by up to about half, so that error may not all be the method's. Strained films, GaN's piezoelectric constants and hosts other than AlN, GaN and ZnO weren't checked against measurements.", "Against denser k-meshes, in three alloys, the semilocal permittivities, stiffnesses and e33 moved by 0.2% at most, and the shears' e by under 2%.", "In 8 polar cells VASP, along our DFT code's patterns of shifts, differed on average by 12.6% in the ions' part of ε33, 1.2% in e33 and 0.3% in C33.", "In 12 nitride alloys, the standard deviation between two or three quasi-random arrangements was 0 to 8% in e33, 1 to 12% in d33f and 0 to 5% in ε33."], "phases": {"wurtzite": {"static_permittivity_33": {"r²SCAN+rVV10": 12.75, "r²SCAN": 12.74, "PBEsol": 13.73, "LDA": 13.53}, "static_permittivity_11": {"r²SCAN+rVV10": 9.27, "r²SCAN": 9.32, "PBEsol": 9.82, "LDA": 9.61}, "optical_permittivity_33": {"r²SCAN+rVV10": 5.08, "r²SCAN": 5.06, "PBEsol": 5.57, "LDA": 5.5}, "optical_permittivity_11": {"r²SCAN+rVV10": 4.85, "r²SCAN": 4.84, "PBEsol": 5.27, "LDA": 5.22}, "e33_C_per_m2": {"r²SCAN+rVV10": 2.58, "r²SCAN": 2.49, "PBEsol": 2.75, "LDA": 2.89}, "e31_C_per_m2": {"r²SCAN+rVV10": -0.7, "r²SCAN": -0.66, "PBEsol": -0.73, "LDA": -0.78}, "e15_C_per_m2": {"r²SCAN+rVV10": -0.2, "r²SCAN": -0.18, "PBEsol": -0.21, "LDA": -0.22}, "d33f_pm_per_V": {"r²SCAN+rVV10": 11.95, "r²SCAN": 11.39, "PBEsol": 14.41, "LDA": 14.9}, "e31f_C_per_m2": {"r²SCAN+rVV10": -2.24, "r²SCAN": -2.1, "PBEsol": -2.58, "LDA": -2.82}, "thickness_coupling_kt2_percent": {"r²SCAN+rVV10": 21.4, "r²SCAN": 20.1, "PBEsol": 24.6, "LDA": 26.5}, "C33_GPa": {"r²SCAN+rVV10": 216, "r²SCAN": 219, "PBEsol": 191, "LDA": 194}, "C11_GPa": {"r²SCAN+rVV10": 317, "r²SCAN": 316, "PBEsol": 299, "LDA": 314}, "C12_GPa": {"r²SCAN+rVV10": 141, "r²SCAN": 137, "PBEsol": 139, "LDA": 149}, "C13_GPa": {"r²SCAN+rVV10": 129, "r²SCAN": 127, "PBEsol": 128, "LDA": 137}, "C44_GPa": {"r²SCAN+rVV10": 111, "r²SCAN": 111, "PBEsol": 104, "LDA": 109}, "sound_speed_along_c_km_per_s": {"r²SCAN+rVV10": 9.07, "r²SCAN": 9.07, "PBEsol": 8.7, "LDA": 8.78}, "gap_eV": {"r²SCAN+rVV10": 3.69, "r²SCAN": 3.74, "PBEsol": 3.19, "LDA": 3.14, "HSE06": 4.57}, "lattice_constants_A": {"r²SCAN+rVV10": [3.261, 4.951], "r²SCAN": [3.264, 4.966], "PBEsol": [3.267, 4.934], "LDA": [3.243, 4.882]}, "what_explains_them_in_r²SCAN+rVV10": {"c_over_a": 1.518, "mean_u": 0.3963, "least_and_most_buckling_of_a_column_A": [0.3, 0.59], "volume_per_cation_site_A3": 22.79, "density_g_per_cm3": 3.341, "by_element": {"Al": {"coordination": 4.0, "bond_A": 1.91, "bader_charge_e": 2.49, "born_charge_11_33_e": [2.62, 2.76], "shift_against_N_pm_per_MV_per_cm": 0.27, "shift_against_N_pm_per_percent_of_strain": 1.13}, "Sc": {"coordination": 4.0, "bond_A": 2.081, "bader_charge_e": 1.89, "born_charge_11_33_e": [2.97, 3.26], "shift_against_N_pm_per_MV_per_cm": 0.46, "shift_against_N_pm_per_percent_of_strain": 2.33}, "N": {"coordination": 3.8, "bond_A": 1.941, "bader_charge_e": -2.33, "born_charge_11_33_e": [-2.72, -2.9]}}, "mean_stress_in_the_plane_GPa": 3.2, "effective_polar_frequency_11_33_per_cm": [613, 496], "ions'_part_of_the_permittivity_33": {"linear": 7.66, "between fields of ±1 MV/cm": 7.65}, "with_the_ions_clamped": {"e33_C_per_m2": -0.44, "C33_GPa": 367}, "ions'_part_of_e33_C_per_m2": {"linear": 3.01, "between strains of ±0.5%": 3.02}}}}, "changes": {"from": "AlN with Sc on 27.1% of the cation sites, as a (0001) film at 0% biaxial strain", "the wurtzite phase's static permittivity along c": {"r²SCAN+rVV10": 0.69, "r²SCAN": 0.67, "PBEsol": 0.82, "LDA": 0.83, "methods_agree_on_the_sign": "yes"}, "the wurtzite phase's e33, in C/m²": {"r²SCAN+rVV10": 0.34, "r²SCAN": 0.33, "PBEsol": 0.38, "LDA": 0.39, "methods_agree_on_the_sign": "yes"}, "the wurtzite phase's d33 with its plane clamped, in pm/V": {"r²SCAN+rVV10": 2.66, "r²SCAN": 2.53, "PBEsol": 3.53, "LDA": 3.66, "methods_agree_on_the_sign": "yes"}, "the wurtzite phase's thickness coupling kt², in %": {"r²SCAN+rVV10": 5.1, "r²SCAN": 4.9, "PBEsol": 6.2, "LDA": 6.5, "methods_agree_on_the_sign": "yes"}, "the wurtzite phase's C33, in GPa": {"r²SCAN+rVV10": -26, "r²SCAN": -25, "PBEsol": -27, "LDA": -28, "methods_agree_on_the_sign": "yes"}}, "r²SCAN+rVV10_structure_of_the_wurtzite_phase": {"cell_A": [[9.782, 0.0, 0.0], [0.0, 11.296, 0.0], [0.0, 0.0, 9.901]], "fractional_positions": {"Al": "0.0000 0.0094 0.0019; 0.1620 0.2515 0.0029; 0.9986 0.1637 0.2526; 0.1614 0.4121 0.2498; 0.9943 0.0026 0.5029; 0.1530 0.2536 0.5016; 0.9950 0.1700 0.7526; 0.1575 0.4155 0.7536; 0.0035 0.4969 0.0006; 0.0023 0.6700 0.2575; 0.1558 0.9192 0.2570; 0.9945 0.4974 0.5040; 0.1566 0.7536 0.5060; 0.9947 0.6623 0.7458; 0.1580 0.9203 0.7483; 0.3295 0.1724 0.2624; 0.5035 0.4084 0.2593; 0.5094 0.2476 0.4998; 0.3328 0.4945 0.0079; 0.5007 0.7467 0.9986; 0.5078 0.9205 0.2576; 0.5101 0.7515 0.5055; 0.5047 0.9127 0.7471; 0.8369 0.2488 0.0008; 0.6703 0.1611 0.2582; 0.6738 0.9985 0.5055; 0.8345 0.2500 0.5038; 0.6757 0.1661 0.7475; 0.8379 0.4165 0.7552; 0.6628 0.4985 0.9987; 0.8378 0.9195 0.2568; 0.6775 0.5006 0.5058; 0.8345 0.7510 0.5055; 0.6733 0.6679 0.7521; 0.8399 0.9201 0.7475", "Sc": "0.1597 0.7509 0.9909; 0.3305 0.9995 0.0030; 0.5011 0.2526 0.0006; 0.3326 0.9943 0.4839; 0.3272 0.1655 0.7336; 0.5041 0.4178 0.7377; 0.3313 0.6717 0.2429; 0.3269 0.4960 0.4844; 0.3325 0.6680 0.7407; 0.6714 0.0002 0.9920; 0.8359 0.4133 0.2408; 0.8374 0.7506 0.9910; 0.6684 0.6687 0.2456", "N": "0.9992 0.0034 0.1957; 0.1626 0.2476 0.1974; 0.9957 0.1649 0.4445; 0.1447 0.4105 0.4387; 0.9987 0.0074 0.6932; 0.1460 0.2575 0.6917; 0.0000 0.1718 0.9456; 0.1665 0.4147 0.9487; 0.0138 0.5099 0.1912; 0.1541 0.7604 0.2011; 0.9976 0.6634 0.4518; 0.1454 0.9122 0.4468; 0.9979 0.4988 0.6961; 0.1486 0.7569 0.7005; 0.9983 0.6493 0.9337; 0.1530 0.9274 0.9389; 0.3316 0.0027 0.2264; 0.5015 0.2434 0.2147; 0.3291 0.1829 0.4582; 0.5184 0.4122 0.4547; 0.3327 0.9828 0.6976; 0.5151 0.2405 0.6916; 0.3211 0.1732 0.9451; 0.4974 0.4264 0.9470; 0.3342 0.4829 0.2093; 0.5009 0.7665 0.1891; 0.3326 0.6836 0.4617; 0.5202 0.9108 0.4477; 0.3162 0.4919 0.6915; 0.5176 0.7518 0.6949; 0.3402 0.6577 0.9620; 0.4995 0.9039 0.9370; 0.6705 0.9997 0.2048; 0.8332 0.2347 0.1927; 0.6726 0.1627 0.4503; 0.8339 0.4144 0.4515; 0.6715 0.9996 0.7004; 0.8346 0.2524 0.6960; 0.6794 0.1748 0.9371; 0.8348 0.4152 0.9539; 0.6532 0.4920 0.1897; 0.8474 0.7581 0.2020; 0.6714 0.6647 0.4554; 0.8351 0.9161 0.4509; 0.6859 0.5076 0.6975; 0.8352 0.7534 0.7015; 0.6583 0.6600 0.9473; 0.8503 0.9253 0.9365"}}, "run_times": ["one phase's search with PET-MAD, and its r²SCAN+rVV10 relaxations in our DFT code (96 atoms): 152 s on 4 vCPUs (AMD EPYC).", "one phase's search with PET-MAD, and its r²SCAN+rVV10 relaxations in our DFT code (96 atoms): 166 s on 8 vCPUs (AMD EPYC).", "one phase's r²SCAN+rVV10 relaxations in our DFT code as a clamped film, with starts and steps from PET-MAD (96 atoms): 162 s on 4 vCPUs (AMD EPYC).", "r²SCAN+rVV10 relaxations and responses to fields and strains, for 1 phase, in our DFT code (96 atoms): 920 s on 8 vCPUs (AMD EPYC).", "the phases relaxed again in r²SCAN, in our DFT code, with steps from PET-MAD (96 atoms): 108 s on 4 vCPUs (Intel Xeon).", "r²SCAN relaxations and responses to fields and strains, for 1 phase, in our DFT code (96 atoms): 906 s on 8 vCPUs (AMD EPYC).", "the phases relaxed again in PBEsol, in our DFT code, with steps from PET-MAD (96 atoms): 59 s on 4 vCPUs (AMD EPYC).", "PBEsol relaxations and responses to fields and strains, for 1 phase, in our DFT code (96 atoms): 436 s on 8 vCPUs (AMD EPYC).", "the phases relaxed again in LDA, in our DFT code, with steps from PET-MAD (96 atoms): 106 s on 4 vCPUs (Intel Xeon).", "LDA relaxations and responses to fields and strains, for 1 phase, in our DFT code (96 atoms): 376 s on 8 vCPUs (AMD EPYC).", "HSE06 single points in our DFT code, with a search for lower electronic states (96 atoms): 12 s on one H200."]}